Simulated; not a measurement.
{"formula": "NaTl3In2Br6", "space_group": "C2/m", "property": "relaxed structure and formation energy", "method": {"name": "r²SCAN+rVV10", "program": "our DFT code"}, "notes": ["A learned potential took the relaxation's first steps, and DFT finished it. No distortion of lower symmetry was looked for, except any that an order of spins or orbitals brings, so the crystal may be unstable against one.", "The values with spin–orbit coupling rest on a further run, with no atom moved. All the others leave it out. In our tests on six compounds, our DFT code and VASP differed by 0.01 eV per atom on average in the coupling's effect on the formation energy.", "The hull is built from a list of measured and predicted phases of these elements, in the same method. Most of those were relaxed by a learned potential and then loosely by DFT, which in a few left the potential's cell as it was.", "Without spin–orbit coupling, which lowers free atoms of Tl, Pb, Bi and Po, the cohesive energy is too high.", "A label such as Tl1 counts that element's sites, in the structure's order.", "The formation energy is relative to bcc Na, hcp Tl, fcc In and solid Br₂.", "Our list of phases has no other structure of this formula, so none was compared.", "Without spin–orbit coupling, the gap in r²SCAN+rVV10 of a halide of Tl or Pb is typically about 10% too narrow.", "With spin–orbit coupling a gap in r²SCAN+rVV10 is usually too narrow, so it needn't be nearer the real one than the gap without."], "values": {"formation_energy_eV_per_atom": -0.977, "energy_above_hull_meV_per_atom": 47, "cohesive_energy_eV_per_atom": 2.84, "band_gap_eV": 2.0, "gap_is_direct": false, "least_direct_gap_eV": 2.03, "density_g_per_cm3": 5.53, "volume_Å3_per_atom": 33.64, "magnetic_order": "none", "formation_energy_with_spin_orbit_eV_per_atom": -0.932, "band_gap_with_spin_orbit_eV": 1.87, "least_direct_gap_with_spin_orbit_eV": 1.91, "dimensions_of_bonding": 3, "is_polar": false, "nearest_neighbours_Å": {"Na–Br": 2.95, "Tl–Br": 3.2, "In–Br": 3.22}, "neighbours": {"Na": "6 Br (4 at 2.95 and 2 at 3.10 Å) [NaBr₆ octahedron]", "Tl1": "6 Br (4 at 3.31 and 2 at 3.38 Å) [TlBr₆ octahedron, angles 78 to 102°]", "Tl2": "6 Br (2 at 3.20, 2 at 3.26 and 2 at 3.41 Å) [TlBr₆ octahedron, angles 82 to 98°]", "In": "6 Br (2 at 3.22, 2 at 3.24 and 2 at 3.32 Å) [InBr₆ octahedron, angles 81 to 99°]", "Br1": "1 Na at 3.10 Å, 3 Tl (2 at 3.20 and 1 at 3.38 Å) and 2 In at 3.32 Å", "Br2": "1 Na at 2.95 Å, 2 In at 3.22 and 3.24 Å and 3 Tl (1 at 3.26, 1 at 3.31 and 1 at 3.41 Å)"}, "lowest_mixture_of_other_formulas": [{"formula": "TlBr", "space_group": "Pm-3m", "share_of_atoms": 0.5, "formation_energy_eV_per_atom": -0.954, "structure_is_from": "the Materials Project"}, {"formula": "InBr", "space_group": "Cmcm", "share_of_atoms": 0.333, "formation_energy_eV_per_atom": -0.741, "structure_is_from": "the Materials Project"}, {"formula": "NaBr", "space_group": "Fm-3m", "share_of_atoms": 0.167, "formation_energy_eV_per_atom": -1.8, "structure_is_from": "the Materials Project"}], "energy_above_that_mixture_meV_per_atom": 47}, "structure": {"cell": {"a": 8.092, "b": 13.352, "c": 7.868, "beta": 108.26}, "sites": [["Na", "2a", 0, 0, 0], ["Tl", "2d", 0, 0.5, 0.5], ["Tl", "4h", 0, 0.1773, 0.5], ["In", "4g", 0, 0.3382, 0], ["Br", "4i", 0.2204, 0, 0.7409], ["Br", "8j", 0.2254, 0.1556, 0.2236]], "relaxed_in": "r²SCAN+rVV10", "before_relaxation": {"source": "a calculated one from the Alexandria database", "space_group": "C2/m", "cell": {"a": 8.122, "b": 14.013, "c": 8.068, "beta": 109.52}, "sites": [["Na", "2a", 0, 0, 0], ["Tl", "2d", 0, 0.5, 0.5], ["Tl", "4h", 0, 0.168, 0.5], ["In", "4g", 0, 0.3331, 0], ["Br", "4i", 0.232, 0, 0.7562], ["Br", "8j", 0.2328, 0.1562, 0.2317]]}}, "notes_on_the_results": {"notes": ["Through its 6 Br, Na shares edges with 6 Tl and 6 In, and corners with 6 Tl. Through its 6 Br, each Tl shares edges with 2 Na, 6 Tl and 4 In, and corners with 2 Na and 4 In. Through its 6 Br, In shares edges with 3 Na, 6 Tl and 3 In, and corners with 6 Tl.", "No moments survive from a start with parallel spins.", "The band gap is indirect, from the zone-boundary point k = (0, 1, 0) to the zone-boundary point k = (0.5, 0.5, −0.5). The least direct gap lies at the zone-boundary point k = (0.5, 0.5, −0.5). Here k is in the reciprocal axes of the conventional cell."], "on_the_method": {"known_error": "On compounds with a large volume per atom in our tests, it missed measured formation enthalpies by 0.06 eV per atom and volumes by 1.7% on average. Its competing phases and elements may have used any of our builds. Put on one zero, their energies agreed within 0.13 meV per atom in nine of ten, but about one magnetic run in fifty ended in another state."}}, "run_times": {"relaxation_and_ground_state": ["The learned potential PET-MAD, first guess at the structure, which DFT may not use (12 atoms): 9 s on 4 vCPUs (AMD EPYC).", "Our DFT code, r²SCAN+rVV10 single point, 2 runs (12 atoms, 3×3×3 k-mesh): 11 s and 21 s (spin-polarised) on 4 vCPUs (Intel Xeon).", "Our DFT code, r²SCAN+rVV10 relaxation, 2 runs (12 atoms): 8 s (96 k-points, 2 steps) and 11 s (3×3×3 k-mesh, 9 steps) on 16 vCPUs (Intel Xeon).", "Our DFT code, r²SCAN+rVV10 single point with band energies, 2 runs (12 atoms, 3×3×3 k-mesh): 11 s (bands at 42 k-points) and 13 s (bands at 80 k-points) on 16 vCPUs (Intel Xeon).", "Our DFT code, r²SCAN+rVV10+SOC single point with band energies, 2 runs (12 atoms, 3×3×3 k-mesh): 14 s (with a search for the band edges over many further k-points) and 19 s (bands at 9 k-points) on 16 vCPUs (Intel Xeon).", "Together these used 23 vCPU-minutes."]}}